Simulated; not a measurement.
{"formula": "ZrS3", "space_group": "Cmcm", "property": "point defect", "of": {"defect": "N on S's site", "site": ["S", "8g", 0.2015, 0.9118, 0.25]}, "method": {"name": "HSE06 supercell at one k-point, with the atoms held where r²SCAN+rVV10 left them after a search in PBEsol, and corrected for its size", "program": "VASP 6.6.1, with our DFT code for the band gap and the permittivities, and pydefect 0.10.1 for the correction"}, "notes": ["Charges from +1 to −1 were calculated, in a supercell of 48 atoms whose images lie 10.1 Å apart. There, at one mean-value k-point, away from Γ, VASP relaxed eleven defect structures with PBEsol, and then, with r²SCAN+rVV10, the best at each charge that the defect held. A relaxation stops, often at its first step in the second functional, once it is predicted to gain under 4 meV more in the first or 8 meV in the second, and that gain is counted. One that runs out of steps may have up to 50 meV left. The size correction (after Kumagai and Oba) uses a static permittivity of 5.6 to 15.1 by axis. Of two sites it is on the one that is lowest at a charge of −1, by 0.58 eV in PBEsol. Its other charges were started only there, and on another site its levels may differ.", "Only the nearest neighbours are listed, so longer bonds may be left out.", "The remaining notes are on the crystal's structure and ground state.", "The gap in r²SCAN+rVV10 is typically 20 to 30% too narrow, by our tests."], "caution": "Some of these results are doubtful; see the notes after them.", "structure": {"cell": {"a": 5.144, "b": 18.237, "c": 3.637}, "sites": [["Zr", "4c", 0, 0.1742, 0.25], ["S", "4c", 0, 0.7233, 0.25], ["S", "8g", 0.2015, 0.9118, 0.25]], "relaxed_in": "r²SCAN+rVV10", "starting_structure": "a calculated one from the Alexandria database"}, "values": {"host_band_gap_eV": 1.82, "stable_charges": [1, 0, -1], "transition_levels": [{"charges": "+1/0", "above_valence_band_eV": 0.07, "below_conduction_band_eV": 1.76}, {"charges": "0/-1", "above_valence_band_eV": 1.12, "below_conduction_band_eV": 0.7}]}, "ground_state": {"method": "r²SCAN+rVV10", "program": "our DFT code", "energy_above_hull_meV_per_atom": 7, "magnetic_order": "none"}, "notes_on_the_results": {"notes": ["VASP then ran HSE06 on three of the defect's structures and on the perfect cell, with the atoms held. Those are the states that were stable in r²SCAN or might become so, and the hybrid hasn't tested any other charge. The valence-band top is the perfect cell's highest level, moved by r²SCAN's step from its k-point to the true top, and the gap of 1.8 eV is HSE06's by our DFT code.", "As the Fermi level rises through the gap, the defect's charge goes from +1 to 0, then −1. (+1/0) lies 0.07 eV above the valence-band top and 1.76 eV below the conduction-band bottom. (0/−1) lies 1.12 eV above the valence-band top and 0.70 eV below the conduction-band bottom.", "Counting from the valence-band top, the study from r²SCAN+rVV10's energies, in the same gap, has (+1/0) at 0.14 eV; (0/−1) at 1.09 eV.", "At a charge of −1, it has 1 S at 1.76 Å and 2 Zr at 2.10 Å, where S had 1 S at 2.07 Å, and lies 0.6 Å off the site. At a charge of 0, with one unpaired electron and 83% of the atoms' spin on one N and one S, it has 1 S at 1.67 Å, where S had 1 S at 2.07 Å, and lies 0.7 Å off the site. At a charge of +1, it has 1 S at 1.63 Å, where S had 1 S at 2.07 Å, and lies 1.1 Å off the site.", "At a charge of +1, HSE06 leaves a force of 1.0 eV/Å, net of any in the perfect cell, on an atom, so that state might gain up to some tenths of an eV by relaxing.", "The level (+1/0) lies so near the valence-band top that the charge +1 may not be stable.", "The remaining notes are on the crystal's structure and ground state.", "The crystal lies 7 meV per atom above another structure of this formula, one from the Materials Project in space group P2_1/m."], "on_the_method": {"known_error": "Only two deep acceptors' levels were checked, which were 0.06 and 0.13 eV deeper than measured."}}, "run_times": {"this_property": ["Our DFT code, r²SCAN single point, 2 runs (8 atoms): 4 s (60 k-points) and 17 s (200 k-points) on 4 vCPUs.", "Our DFT code, r²SCAN single point with band energies, 2 runs (8 atoms, 60 k-points): 6 s (bands at 4 k-points) and 22 s (bands at 83 k-points) on 4 vCPUs.", "Our DFT code, HSE06 single point with band energies (8 atoms, 96 k-points, bands at 1 k-point): 38 s on 16 vCPUs (AMD EPYC).", "Our DFT code, r²SCAN single point with band energies (8 atoms, 140 k-points, bands at 4 k-points): 6 s on 4 vCPUs (AMD EPYC).", "Our DFT code, r²SCAN DFPT Γ-point phonons, permittivity and Born charges with their ground state (8 atoms, 120 k-points, further k-points of its own for the field's response): 26 s on 16 vCPUs (AMD EPYC).", "pydefect, finite-size charge corrections, 12 runs: 2 to 3 s each on 4 vCPUs, summing to 25 s.", "Its runs, timed or not, include those on the perfect crystal, and the semilocal search for the defect's structures."]}}